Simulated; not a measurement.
{"formula": "Ni3CoSe2S2", "space_group": "Cmm2", "property": "orbital make-up of the electronic states", "method": {"name": "r²SCAN, with Löwdin's projections of the states", "program": "our DFT code", "known_error": "In our tests on 61 crystals, our DFT code and VASP agreed within 0.05 eV on a centre and 1 point on a share nine times in ten, but another choice of orbitals often changes a share by 10 to 60% of itself, and typically moves a centre by 0.1 eV, or by 0.3 for an early metal's d and 0.7 for a metal's p."}, "notes": ["Our DFT code projects the states on free atoms' orbitals, made orthogonal by Löwdin's method, and our own script averages over energy, so counts and shares are approximate.", "A shell's centre is the mean energy of the middle 80% of its filled states, over all its element's atoms, and its marks are the means around their 10% and 90% points. Its count includes its share of the bonds, so a formally empty shell has one too.", "Energies are from the Fermi level, and states are counted down to −12 eV, or −17 for Se 4p and S 3p. A shell may have gaps between its marks, so its centre is a mean and needn't be a level. Weight in a distant band can pull a mark far out, and the centre too.", "Densities of states are of both spins, and are converged to about 5%, except beside narrow peaks and in dips. Those at the Fermi level are averaged over about 0.1 eV, so beside a steep edge they take in its tail.", "The rest of the states lies in shells that aren't named, such as most elements' outer s, or in no orbital, as between the atoms. Most metals' empty p shells aren't projected on, so their neighbours' counts and shares take in part of that weight.", "These states are calculated without spin–orbit coupling, which would split Se 4p.", "The remaining notes are on the crystal's structure and ground state.", "Without a U, r²SCAN can turn an insulating sulfide or selenide with moments into a metal, as r²SCAN did GaV₄S₈ in our tests, though most such metals had no gap in HSE06 either.", "r²SCAN can give a metal moments that are too large, or that the real one lacks, and can choose the wrong order."], "values": {"filled_shells": {"Ni 3d": {"electrons_per_atom": 8.7, "centre_eV": -2.15, "lower_mark_eV": -4.5, "upper_mark_eV": -0.7}, "Co 3d": {"electrons_per_atom": 7.7, "centre_eV": -2.94, "lower_mark_eV": -5.4, "upper_mark_eV": -0.9}, "Se 4p": {"electrons_per_atom": 4.5, "centre_eV": -4.15, "lower_mark_eV": -6.1, "upper_mark_eV": -0.9}, "S 3p": {"electrons_per_atom": 4.6, "centre_eV": -4.84, "lower_mark_eV": -6.3, "upper_mark_eV": -1.3}}, "states_at_the_fermi_level_per_eV_per_atom": 0.6, "mean_states_per_eV_per_atom_in_ranges_from_the_fermi_level": {"−1.5 to 0 eV": 0.94, "−0.3 to 0 eV": 0.66, "0 to 0.3 eV": 0.55, "0 to 1.5 eV": 0.74}, "shares_at_the_fermi_level_percent": {"Ni 3d": 48, "Se 4p": 21, "S 3p": 18, "Co 3d": 8, "the rest": 5}, "states_at_the_fermi_level_per_eV_per_atom_of_its_element": {"Ni 3d": 0.76, "Co 3d": 0.37, "Se 4p": 0.5, "S 3p": 0.44}}, "structure": {"cell": {"a": 7.265, "b": 7.434, "c": 5.187}, "sites": [["Ni", "2a", 0, 0, 0], ["Ni", "4c", 0.25, 0.25, 0.4758], ["Co", "2a", 0, 0, 0.4922], ["Se", "4d", 0.2632, 0, 0.746], ["S", "4e", 0, 0.2379, 0.2459]], "relaxed_in": "r²SCAN", "starting_structure": "a calculated one from the Open Quantum Materials Database"}, "ground_state": {"method": "r²SCAN", "program": "our DFT code", "energy_above_hull_meV_per_atom": 67, "magnetic_order": "ferromagnetic"}, "notes_on_the_results": {"notes": ["Within 1.5 eV of the Fermi level the density of states, per eV and atom and averaged over about 0.1 eV, is highest (1.27) at the lower end of that range. Within 1.5 eV of the Fermi level it is lowest (0.22) at the upper end of that range."]}, "run_times": {"this_property": ["Our DFT code, r²SCAN single point with density of states (8 atoms, 7×7×7 k-mesh, 13×13×13 k-mesh for the density of states, spin-polarised): 86 s on 16 vCPUs (AMD EPYC)."]}}